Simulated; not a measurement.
{"series": "Ions by the loss of X from HfFX, in the gas", "what_changes": "the ligand X", "about": "These values are gathered from the members' own records, and the series may have further members that aren't given here. A pair of members is compared in the methods that have both. The methods disagree on it if two put it in opposite orders, each by more than any stated margin, and it's otherwise too close to tell if one is within that margin. Signs are counted likewise. A percentage is null where the mean size is within the margin. Agreement between methods doesn't show that they're right.", "quantities": [{"quantity": "the threshold at 0 K of dissociative attachment, with the electron on what is lost, in eV", "methods_and_checks": ["A threshold is the least energy that an electron has to bring for the parts at rest, with no barrier or resonance calculated, and a negative one means that the step gives out energy. Single points in PySCF, in a triple-zeta basis with diffuse functions (quadruple zeta for CCSD(T)), on ωB97X-D3(BJ) structures, with a shared spin–orbit shift and, unless the value is vertical, zero-point energy. A member may never have been made. Each ion has the lowest form that any start reached. Other isomers weren't searched for, and may lie lower. Thresholds of attachment aren't checked against measurements."], "members": [{"member": "e⁻ + HfCpF → HfF + Cp⁻ (X = Cp)", "note": "In ωB97M-V, HfCpF is a mixture of spins (⟨S²⟩ is 0.41, against 0.00 for a pure singlet), and no energy is corrected for that.", "ωB97M-V": 2.48, "PBE0-D3(BJ)": 2.61, "r²SCAN-D4": 2.69, "B2GP-PLYP-D3(BJ)": 2.56, "CCSD(T)": 2.41}, {"member": "e⁻ + HfHF → HfF + H⁻ (X = H)", "note": "In ωB97M-V, HfHF is a mixture of spins (⟨S²⟩ is 0.15, against 0.00 for a pure singlet), and no energy is corrected for that.", "ωB97M-V": 1.88, "PBE0-D3(BJ)": 2.07, "r²SCAN-D4": 2.14, "B2GP-PLYP-D3(BJ)": 2.04, "CCSD(T)": 1.91}, {"member": "e⁻ + HfMeF → HfF + CH3⁻ (X = Me)", "ωB97M-V": 2.86, "PBE0-D3(BJ)": 2.96, "r²SCAN-D4": 3.07, "B2GP-PLYP-D3(BJ)": 2.95, "CCSD(T)": 2.88}, {"member": "e⁻ + HfF2 → HfF + F⁻ (X = F)", "ωB97M-V": 3.37, "PBE0-D3(BJ)": 3.36, "r²SCAN-D4": 3.57, "B2GP-PLYP-D3(BJ)": 3.4, "CCSD(T)": 3.46}, {"member": "e⁻ + HfFCl → HfF + Cl⁻ (X = Cl)", "note": "In the reference determinant of CCSD(T), HfFCl is a mixture of spins (⟨S²⟩ is 0.48, against 0.00 for a pure singlet), which makes CCSD(T) less sure.", "ωB97M-V": 1.43, "PBE0-D3(BJ)": 1.52, "r²SCAN-D4": 1.63, "B2GP-PLYP-D3(BJ)": 1.55, "CCSD(T)": 1.45}, {"member": "e⁻ + HfF(NH2) → HfF + NH2⁻ (X = NH2, amido)", "ωB97M-V": 3.71, "PBE0-D3(BJ)": 3.78, "r²SCAN-D4": 3.84, "B2GP-PLYP-D3(BJ)": 3.79, "CCSD(T)": 3.72}, {"member": "e⁻ + HfF(NMe2) → HfF + NMe2⁻ (X = NMe2, dimethylamido)", "ωB97M-V": 3.36, "PBE0-D3(BJ)": 3.42, "r²SCAN-D4": 3.27, "B2GP-PLYP-D3(BJ)": 3.56, "CCSD(T)": 3.48}], "agreement": {"margin": 0.05, "all methods": {"on_each_member's_sign": {"agree": 7, "disagree": 0}, "on_each_pair's_order": {"agree": 20, "disagree": 1}}, "PBE0-D3(BJ) against ωB97M-V": {"on_each_member's_sign": {"agree": 7, "disagree": 0}, "on_each_pair's_order": {"agree": 20, "disagree": 0, "too_close_to_tell": 1}, "mean_difference": 0.09, "mean_absolute_difference_as_percent_of_the_mean_size": 3.4, "mean_absolute_difference_in_changes_between_members_as_percent_of_their_mean_size": 7.2}, "r²SCAN-D4 against ωB97M-V": {"on_each_member's_sign": {"agree": 7, "disagree": 0}, "on_each_pair's_order": {"agree": 20, "disagree": 0, "too_close_to_tell": 1}, "mean_difference": 0.16, "mean_absolute_difference_as_percent_of_the_mean_size": 6.8, "mean_absolute_difference_in_changes_between_members_as_percent_of_their_mean_size": 11.4}, "B2GP-PLYP-D3(BJ) against ωB97M-V": {"on_each_member's_sign": {"agree": 7, "disagree": 0}, "on_each_pair's_order": {"agree": 20, "disagree": 0, "too_close_to_tell": 1}, "mean_difference": 0.109, "mean_absolute_difference_as_percent_of_the_mean_size": 4.0, "mean_absolute_difference_in_changes_between_members_as_percent_of_their_mean_size": 6.6}, "CCSD(T) against ωB97M-V": {"on_each_member's_sign": {"agree": 7, "disagree": 0}, "on_each_pair's_order": {"agree": 20, "disagree": 0, "too_close_to_tell": 1}, "mean_difference": 0.0314, "mean_absolute_difference_as_percent_of_the_mean_size": 1.9, "mean_absolute_difference_in_changes_between_members_as_percent_of_their_mean_size": 6.9}}}, {"quantity": "the threshold at 0 K of dissociative ionisation, in eV", "methods_and_checks": ["A threshold is the least energy that an electron has to bring for the parts at rest, with no barrier or resonance calculated, and a negative one means that the step gives out energy. Single points in PySCF, in a triple-zeta basis with diffuse functions (quadruple zeta for CCSD(T)), on ωB97X-D3(BJ) structures, with a shared spin–orbit shift and, unless the value is vertical, zero-point energy. A member may never have been made. Each ion has the lowest form that any start reached. Other isomers weren't searched for, and may lie lower. The check that follows covers only the members that are marked as within it. On 16 measured thresholds of dissociative ionisation (of halomethanes, three hydrides and three carbonyls), ωB97M-V is off by a mean of 0.25 eV (2.1%), which passes the limit of 3% that was set beforehand, as do its trends."], "members": [{"member": "e⁻ + HfCpF → HfF⁺ + Cp + 2 e⁻ (X = Cp)", "note": "In ωB97M-V, HfCpF is a mixture of spins (⟨S²⟩ is 0.41, against 0.00 for a pure singlet), and no energy is corrected for that. In ωB97M-V, HfF⁺ is a mixture of spins (⟨S²⟩ is 0.38, against 0.00 for a pure singlet), and no energy is corrected for that.", "ωB97M-V": 11.41, "PBE0-D3(BJ)": 11.46, "r²SCAN-D4": 11.4, "B2GP-PLYP-D3(BJ)": 11.55, "CCSD(T)": 11.44}, {"member": "e⁻ + HfHF → HfF⁺ + H + 2 e⁻ (X = H)", "note": "In ωB97M-V, HfHF is a mixture of spins (⟨S²⟩ is 0.15, against 0.00 for a pure singlet), and no energy is corrected for that. In ωB97M-V, HfF⁺ is a mixture of spins (⟨S²⟩ is 0.38, against 0.00 for a pure singlet), and no energy is corrected for that.", "ωB97M-V": 9.79, "PBE0-D3(BJ)": 9.77, "r²SCAN-D4": 9.83, "B2GP-PLYP-D3(BJ)": 9.69, "CCSD(T)": 9.85}, {"member": "e⁻ + HfMeF → HfF⁺ + CH3 + 2 e⁻ (X = Me)", "note": "In ωB97M-V, HfF⁺ is a mixture of spins (⟨S²⟩ is 0.38, against 0.00 for a pure singlet), and no energy is corrected for that.", "ωB97M-V": 10.06, "PBE0-D3(BJ)": 10.0, "r²SCAN-D4": 9.96, "B2GP-PLYP-D3(BJ)": 10.05, "CCSD(T)": 10.15}, {"member": "e⁻ + HfF2 → HfF⁺ + F + 2 e⁻ (X = F)", "note": "In ωB97M-V, HfF⁺ is a mixture of spins (⟨S²⟩ is 0.38, against 0.00 for a pure singlet), and no energy is corrected for that.", "ωB97M-V": 13.86, "PBE0-D3(BJ)": 13.7, "r²SCAN-D4": 13.87, "B2GP-PLYP-D3(BJ)": 13.9, "CCSD(T)": 14.02}, {"member": "e⁻ + HfFCl → HfF⁺ + Cl + 2 e⁻ (X = Cl)", "note": "In the reference determinant of CCSD(T), HfFCl is a mixture of spins (⟨S²⟩ is 0.48, against 0.00 for a pure singlet), which makes CCSD(T) less sure. In ωB97M-V, HfF⁺ is a mixture of spins (⟨S²⟩ is 0.38, against 0.00 for a pure singlet), and no energy is corrected for that.", "ωB97M-V": 12.17, "PBE0-D3(BJ)": 12.16, "r²SCAN-D4": 12.22, "B2GP-PLYP-D3(BJ)": 12.21, "CCSD(T)": 12.19}, {"member": "e⁻ + HfF(NH2) → HfF⁺ + NH2 + 2 e⁻ (X = NH2, amido)", "note": "In ωB97M-V, HfF⁺ is a mixture of spins (⟨S²⟩ is 0.38, against 0.00 for a pure singlet), and no energy is corrected for that.", "ωB97M-V": 11.53, "PBE0-D3(BJ)": 11.44, "r²SCAN-D4": 11.39, "B2GP-PLYP-D3(BJ)": 11.58, "CCSD(T)": 11.66}, {"member": "e⁻ + HfF(NMe2) → HfF⁺ + NMe2 + 2 e⁻ (X = NMe2, dimethylamido)", "note": "In ωB97M-V, HfF⁺ is a mixture of spins (⟨S²⟩ is 0.38, against 0.00 for a pure singlet), and no energy is corrected for that.", "ωB97M-V": 10.97, "PBE0-D3(BJ)": 10.94, "r²SCAN-D4": 10.69, "B2GP-PLYP-D3(BJ)": 11.18, "CCSD(T)": 11.21}], "agreement": {"margin": 0.05, "all methods": {"on_each_member's_sign": {"agree": 7, "disagree": 0}, "on_each_pair's_order": {"agree": 20, "disagree": 0, "too_close_to_tell": 1}}, "PBE0-D3(BJ) against ωB97M-V": {"on_each_member's_sign": {"agree": 7, "disagree": 0}, "on_each_pair's_order": {"agree": 20, "disagree": 0, "too_close_to_tell": 1}, "mean_difference": -0.0457, "mean_absolute_difference_as_percent_of_the_mean_size": 0.5, "mean_absolute_difference_in_changes_between_members_as_percent_of_their_mean_size": 4.9}, "r²SCAN-D4 against ωB97M-V": {"on_each_member's_sign": {"agree": 7, "disagree": 0}, "on_each_pair's_order": {"agree": 20, "disagree": 0, "too_close_to_tell": 1}, "mean_difference": -0.0614, "mean_absolute_difference_as_percent_of_the_mean_size": 0.8, "mean_absolute_difference_in_changes_between_members_as_percent_of_their_mean_size": 8.6}, "B2GP-PLYP-D3(BJ) against ωB97M-V": {"on_each_member's_sign": {"agree": 7, "disagree": 0}, "on_each_pair's_order": {"agree": 20, "disagree": 0, "too_close_to_tell": 1}, "mean_difference": 0.0529, "mean_absolute_difference_as_percent_of_the_mean_size": 0.7, "mean_absolute_difference_in_changes_between_members_as_percent_of_their_mean_size": 7.3}, "CCSD(T) against ωB97M-V": {"on_each_member's_sign": {"agree": 7, "disagree": 0}, "on_each_pair's_order": {"agree": 21, "disagree": 0}, "mean_difference": 0.104, "mean_absolute_difference_as_percent_of_the_mean_size": 0.9, "mean_absolute_difference_in_changes_between_members_as_percent_of_their_mean_size": 5.8}}}, {"quantity": "the threshold at 0 K of dissociative attachment, with the electron on what remains, in eV", "methods_and_checks": ["A threshold is the least energy that an electron has to bring for the parts at rest, with no barrier or resonance calculated, and a negative one means that the step gives out energy. Single points in PySCF, in a triple-zeta basis with diffuse functions (quadruple zeta for CCSD(T)), on ωB97X-D3(BJ) structures, with a shared spin–orbit shift and, unless the value is vertical, zero-point energy. A member may never have been made. Each ion has the lowest form that any start reached. Other isomers weren't searched for, and may lie lower. Thresholds of attachment aren't checked against measurements."], "members": [{"member": "e⁻ + HfCpF → HfF⁻ + Cp (X = Cp)", "note": "In ωB97M-V, HfCpF is a mixture of spins (⟨S²⟩ is 0.41, against 0.00 for a pure singlet), and no energy is corrected for that.", "ωB97M-V": 4.28, "PBE0-D3(BJ)": 4.13, "r²SCAN-D4": 4.09, "B2GP-PLYP-D3(BJ)": 4.36, "CCSD(T)": 4.11}, {"member": "e⁻ + HfHF → HfF⁻ + H (X = H)", "note": "In ωB97M-V, HfHF is a mixture of spins (⟨S²⟩ is 0.15, against 0.00 for a pure singlet), and no energy is corrected for that.", "ωB97M-V": 2.66, "PBE0-D3(BJ)": 2.44, "r²SCAN-D4": 2.52, "B2GP-PLYP-D3(BJ)": 2.5, "CCSD(T)": 2.52}, {"member": "e⁻ + HfMeF → HfF⁻ + CH3 (X = Me)", "ωB97M-V": 2.93, "PBE0-D3(BJ)": 2.67, "r²SCAN-D4": 2.65, "B2GP-PLYP-D3(BJ)": 2.86, "CCSD(T)": 2.82}, {"member": "e⁻ + HfF2 → HfF⁻ + F (X = F)", "ωB97M-V": 6.72, "PBE0-D3(BJ)": 6.36, "r²SCAN-D4": 6.56, "B2GP-PLYP-D3(BJ)": 6.71, "CCSD(T)": 6.69}, {"member": "e⁻ + HfFCl → HfF⁻ + Cl (X = Cl)", "note": "In the reference determinant of CCSD(T), HfFCl is a mixture of spins (⟨S²⟩ is 0.48, against 0.00 for a pure singlet), which makes CCSD(T) less sure.", "ωB97M-V": 5.03, "PBE0-D3(BJ)": 4.83, "r²SCAN-D4": 4.91, "B2GP-PLYP-D3(BJ)": 5.02, "CCSD(T)": 4.86}, {"member": "e⁻ + HfF(NH2) → HfF⁻ + NH2 (X = NH2, amido)", "ωB97M-V": 4.39, "PBE0-D3(BJ)": 4.11, "r²SCAN-D4": 4.08, "B2GP-PLYP-D3(BJ)": 4.39, "CCSD(T)": 4.33}, {"member": "e⁻ + HfF(NMe2) → HfF⁻ + NMe2 (X = NMe2, dimethylamido)", "ωB97M-V": 3.84, "PBE0-D3(BJ)": 3.6, "r²SCAN-D4": 3.38, "B2GP-PLYP-D3(BJ)": 3.98, "CCSD(T)": 3.88}], "agreement": {"margin": 0.05, "all methods": {"on_each_member's_sign": {"agree": 7, "disagree": 0}, "on_each_pair's_order": {"agree": 20, "disagree": 0, "too_close_to_tell": 1}}, "PBE0-D3(BJ) against ωB97M-V": {"on_each_member's_sign": {"agree": 7, "disagree": 0}, "on_each_pair's_order": {"agree": 20, "disagree": 0, "too_close_to_tell": 1}, "mean_difference": -0.244, "mean_absolute_difference_as_percent_of_the_mean_size": 5.7, "mean_absolute_difference_in_changes_between_members_as_percent_of_their_mean_size": 4.9}, "r²SCAN-D4 against ωB97M-V": {"on_each_member's_sign": {"agree": 7, "disagree": 0}, "on_each_pair's_order": {"agree": 20, "disagree": 0, "too_close_to_tell": 1}, "mean_difference": -0.237, "mean_absolute_difference_as_percent_of_the_mean_size": 5.6, "mean_absolute_difference_in_changes_between_members_as_percent_of_their_mean_size": 8.7}, "B2GP-PLYP-D3(BJ) against ωB97M-V": {"on_each_member's_sign": {"agree": 7, "disagree": 0}, "on_each_pair's_order": {"agree": 20, "disagree": 0, "too_close_to_tell": 1}, "mean_difference": -0.00429, "mean_absolute_difference_as_percent_of_the_mean_size": 1.6, "mean_absolute_difference_in_changes_between_members_as_percent_of_their_mean_size": 7.1}, "CCSD(T) against ωB97M-V": {"on_each_member's_sign": {"agree": 7, "disagree": 0}, "on_each_pair's_order": {"agree": 21, "disagree": 0}, "mean_difference": -0.0914, "mean_absolute_difference_as_percent_of_the_mean_size": 2.4, "mean_absolute_difference_in_changes_between_members_as_percent_of_their_mean_size": 5.8}}}]}